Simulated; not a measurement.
{"formula": "YNi2Al", "space_group": "P6_3/mmc", "property": "Bader charges", "method": {"name": "r²SCAN, with Bader's analysis of the density", "program": "our DFT code", "known_error": "In our tests on over 100 crystals, our DFT code's and VASP's mean charges of an element differed by 0.01 e in the median, and by about 0.3 e at most, in perchlorates, where our DFT code's match a calculation with all the electrons."}, "notes": ["A Bader charge is not an oxidation state: in a salt it's usually smaller, and in an alloy it also counts how the atoms share the space.", "Our own script averages the atoms' charges, and gives any maximum of the density on a bond between two like atoms of a non-metal or metalloid to those atoms.", "Electrons between the atoms, as in an electride, count as an atom's unless the density has a maximum there."], "structure": {"cell": {"a": 4.116, "c": 9.003}, "sites": [["Y", "2c", "1/3", "2/3", 0.25], ["Ni", "4f", "1/3", "2/3", 0.5576], ["Al", "2a", 0, 0, 0]], "relaxed_in": "r²SCAN", "starting_structure": "a calculated one from the Alexandria database"}, "values": {"mean_charges_e": {"Y": 1.67, "Ni": -1.57, "Al": 1.47}, "mean_basin_volumes_Å3": {"Y": 15.5, "Ni": 20.5, "Al": 9.6}}, "ground_state": {"method": "r²SCAN", "program": "our DFT code", "energy_above_hull_meV_per_atom": 5, "magnetic_order": "none"}, "run_times": {"this_property": ["Our DFT code, r²SCAN single point with Bader charges (8 atoms, 864 k-points): 27 s on 4 vCPUs (AMD EPYC)."]}}